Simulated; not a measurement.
{"formula": "K3LiTe2", "space_group": "Ibam", "property": "electric field gradients and quadrupole couplings", "method": {"name": "r²SCAN+rVV10", "program": "dft", "known_error": "In our tests on 74 crystals, 83 quadrupole couplings of various elements lay typically 10% from the measured ones, and within 25% four times in five, though small ones can be far off."}, "notes": ["The gradients are for atoms at rest. Vzz is the tensor's principal value of largest size. A coupling is the size of eQVzz/h, for the isotope's tabulated quadrupole moment Q (Stone, IAEA, INDC(NDS)-0833, 2021). A site's number counts its element's sites in the structure's order.", "Spin–orbit coupling is left out, which can move the gradients at and beside Te. In our tests it moved some heavy elements' by next to nothing, and Bi's in Bi₂Se₃ by over half.", "The remaining notes are on the crystal's structure and ground state.", "The gap in r²SCAN+rVV10 is typically 20 to 30% too narrow, by our tests.", "With spin–orbit coupling a gap in r²SCAN+rVV10 is usually too narrow, so it needn't be nearer the real one than the gap without."], "structure": {"cell": {"a": 8.283, "b": 15.058, "c": 7.042}, "sites": [["K", "4a", 0, 0, 0.25], ["K", "8j", 0.19, 0.3267, 0], ["Li", "4b", 0.5, 0, 0.25], ["Te", "8j", 0.2051, 0.6044, 0]], "relaxed_in": "r²SCAN+rVV10", "starting_structure": "a calculated one from the Alexandria database"}, "values": {"sites": {"K1": {"Vzz_1e21_V_per_m2": -2.85, "asymmetry": 0.26, "isotope": "39K", "quadrupole_coupling_size_MHz": 4.15, "highest_NQR_line_MHz": 2.1}, "K2": {"Vzz_1e21_V_per_m2": 2.0, "asymmetry": 0.49, "isotope": "39K", "quadrupole_coupling_size_MHz": 2.91, "highest_NQR_line_MHz": 1.51}, "Li": {"Vzz_1e21_V_per_m2": 0.034, "asymmetry": 0.06, "Vzz_axis": "along b", "isotope": "7Li", "quadrupole_coupling_size_MHz": 0.033, "highest_NQR_line_MHz": 0.017}, "Te": {"Vzz_1e21_V_per_m2": 5.0, "asymmetry": 0.72}}}, "ground_state": {"method": "r²SCAN+rVV10", "program": "dft", "energy_above_hull_meV_per_atom": 54, "magnetic_order": "none"}, "run_times": {"this_property": ["r²SCAN+rVV10 single point with electric field gradients (12 atoms, 96 k-points): 36 s on 4 vCPUs (Intel Xeon)."]}}